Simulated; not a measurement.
{"formula": "LiCa2YSe4", "space_group": "P2/m", "property": "electric field gradients and quadrupole couplings", "method": {"name": "r²SCAN", "program": "dft", "known_error": "In our tests on 74 crystals, 83 quadrupole couplings of various elements lay typically 10% from the measured ones, and within 25% four times in five, though small ones can be far off."}, "notes": ["The gradients are for atoms at rest. Vzz is the tensor's principal value of largest size. A coupling is the size of eQVzz/h, for the isotope's tabulated quadrupole moment Q (Stone, IAEA, INDC(NDS)-0833, 2021). A site's number counts its element's sites in the structure's order.", "The remaining notes are on the crystal's structure and ground state.", "The gap in r²SCAN is typically 20 to 30% too narrow, by our tests."], "structure": {"cell": {"a": 7.086, "b": 4.14, "c": 7.104, "beta": 108.75}, "sites": [["Li", "1a", 0, 0, 0], ["Ca", "1f", 0, 0.5, 0.5], ["Ca", "1g", 0.5, 0, 0.5], ["Y", "1e", 0.5, 0.5, 0], ["Se", "2m", 0.252, 0, 0.7612], ["Se", "2n", 0.2511, 0.5, 0.2429]], "relaxed_in": "r²SCAN", "starting_structure": "a calculated one from the Alexandria database"}, "values": {"sites": {"Li": {"Vzz_1e21_V_per_m2": 0.021, "asymmetry": 0.26, "Vzz_axis": "towards a neighbouring Se", "isotope": "7Li", "quadrupole_coupling_size_MHz": 0.02, "highest_NQR_line_MHz": 0.01}, "Ca1": {"Vzz_1e21_V_per_m2": -1.13, "asymmetry": 0.12, "isotope": "43Ca", "quadrupole_coupling_size_MHz": 1.12, "highest_NQR_line_MHz": 0.239}, "Ca2": {"Vzz_1e21_V_per_m2": 0.66, "asymmetry": 0.12, "isotope": "43Ca", "quadrupole_coupling_size_MHz": 0.647, "highest_NQR_line_MHz": 0.138}, "Y": {"Vzz_1e21_V_per_m2": -3.94, "asymmetry": 0.14}, "Se1": {"Vzz_1e21_V_per_m2": -4.7, "asymmetry": 0.12}, "Se2": {"Vzz_1e21_V_per_m2": 2.02, "asymmetry": 0.25}}}, "ground_state": {"method": "r²SCAN", "program": "dft", "energy_above_hull_meV_per_atom": 30, "magnetic_order": "none"}, "run_times": {"this_property": ["r²SCAN single point with electric field gradients (8 atoms, 210 k-points): 19 s on 4 vCPUs (Intel Xeon)."]}}